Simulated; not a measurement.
{"formula": "EuS", "space_group": "Fm-3m", "property": "sound speeds, the Debye temperature, and rough estimates of the thermal conductivity", "method": {"name": "Christoffel's equation for sound, starting from the crystal as relaxed in rVV10", "program": "VASP 6.6.1", "run_in": "rVV10", "by_quantity": ["Debye temperature, longitudinal speed of sound, transverse speed of sound: rVV10, from the elastic constants"], "in_general": "The elastic constants, from strained cells in the ground state's own method, give the speeds and the Debye temperature. Cahill's model gives the conductivity of a glass, and Slack's formula a rough one for the crystal, with no scattering calculated and the anharmonicity guessed from Poisson's ratio. In our test on 51 measured crystals, with r²SCAN's elastic constants, Slack's was typically off by a factor of 2.6, either way. The ground state's own program gives the stresses. Our own scripts fit the elastic constants to them, and apply the published formulas.", "caveats": ["The ground state's runs didn't search the filling of the open d or f shell, so a state of lower energy, perhaps with a gap, may have been missed."]}, "values": {"longitudinal_sound_speed_of_a_polycrystal_in_km/s": 4.28, "shear_sound_speed_of_a_polycrystal_in_km/s": 2.58, "Debye_mean_of_the_sound_speeds_in_km/s": 2.8, "highest_sound_speed_in_any_direction_in_km/s": 4.95, "lowest_sound_speed_in_any_direction_in_km/s": 2.15, "acoustic_impedance_of_a_polycrystal_in_MRayl": 26.2, "Debye_temperature_from_the_elastic_constants_in_K": 285, "least_lattice_thermal_conductivity_at_300_K_by_Cahill's_model_in_W/(m_K)": 0.58, "lattice_thermal_conductivity_at_300_K_by_Slack's_formula_in_W/(m_K)": null}, "structure": {"cell": {"a": 5.848}, "sites": [["Eu", "4a", 0, 0, 0], ["S", "4b", 0.5, 0.5, 0.5]], "relaxed_in": "rVV10", "starting_structure": "a measured one from the Crystallography Open Database"}, "notes_on_the_results": {"notes": ["Sound, from the elastic constants by VASP's rVV10: in a polycrystal 4.28 km/s lengthwise and 2.58 in shear, from a bulk modulus of 57.9 GPa, a shear modulus of 40.7 GPa and a density of 6.11 g/cm³. Its acoustic impedance is 26.2 MRayl.", "The three waves' speeds in km/s are 4.95, 2.15 and 2.15 along a. Over all directions they range from 2.15 to 4.95.", "Debye temperature: 285 K, from a mean speed of 2.80 km/s, which is over the single crystal's directions and weights the slowest waves most.", "Cahill's model gives 0.58 W/(m K) at 300 K for the conductivity that its lattice would have as a glass, which is roughly the least that it could have.", "In rVV10 it is a metal, whose electrons carry and scatter heat, so Slack's estimate is left out."]}, "run_times": {"this_calculation": ["The learned potential PET-OMat, finite-difference Hessian to precondition DFT's relaxation, 3 runs (2 atoms): 1 s each on 4 vCPUs (AMD EPYC), summing to 3 s.", "VASP, rVV10 relaxation in a fixed cell for the elastic constants, 3 runs (2 atoms, 20×20×20 k-mesh, spin-polarised, 1 step): 1.8 to 8.1 min each on 16 vCPUs, summing to 17 min.", "Together these used 4.6 vCPU-hours."]}}